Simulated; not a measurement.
{"material": "amorphous Al₄₇Hf₃₅Si₁₈ oxide", "nominal_atomic_percent": {"Al": 17.0, "Hf": 12.66, "O": 63.83, "Si": 6.51}, "how_its_cells_were_made": "The learned potential PET-MAD-S 1.6 cooled 6 melts of about 99 atoms (starting temperature 4000 to 4400 K) at 89 to 98 K/ps, with its pressure corrected to DFT's, to 45% of their starting temperature, and then to 300 K in a few ps. VASP, in r²SCAN+rVV10 without spin, then relaxed each glass's atoms and volume at 0 K. Springs kept the hot anions from pairing. So fast a quench leaves more disorder than a real glass has, and the composition may really crystallise or unmix.", "cell": "Number 6 of 6. One cell's values scatter about the glass's.", "atoms_in_the_cell": {"Al": 16, "Hf": 12, "O": 62, "Si": 7}, "structure": {"method": "A learned potential's quench, last relaxed in r²SCAN+rVV10 by our DFT code.", "cubic_cell_side_angstrom": 10.524, "positions_angstrom": {"Al": [[8.32, 10.47, 5.93], [2.01, 9.77, 0.74], [6.64, 3.82, 4.73], [3.16, 8.94, 8.32], [3.66, 9.76, 5.47], [8.85, 4.46, 2.54], [5.02, 6.89, 5.18], [2.93, 4.51, 6.19], [10.38, 7.47, 10.44], [2.63, 5.86, 9.33], [8.97, 1.51, 0.32], [5.67, 1.87, 0.39], [6.22, 8.64, 6.99], [0.86, 9.42, 6.08], [8.18, 8.98, 3.13], [1.9, 6.79, 4.95]], "Hf": [[10.09, 4.34, 9.95], [0.16, 10.3, 9.17], [0.47, 2.02, 5.44], [7.46, 1.38, 2.81], [0.54, 6.14, 7.41], [8.38, 3.11, 7.5], [7.16, 9.32, 10.33], [5.4, 0.87, 7.97], [0.96, 2.42, 1.71], [7.9, 6.47, 5.3], [2.07, 2.61, 8.37], [5.92, 6.32, 2.35]], "O": [[3.68, 1.62, 8.54], [3.01, 8.62, 1.59], [3.5, 6.11, 5.5], [8.7, 10.49, 9.86], [5.88, 0.39, 9.93], [1.29, 5.28, 5.79], [10.19, 8.14, 8.67], [0.74, 7.69, 6.01], [9.76, 9.75, 7.04], [9.0, 1.71, 6.16], [8.61, 7.78, 0.22], [2.29, 9.91, 9.52], [4.52, 7.38, 3.34], [7.77, 4.39, 5.99], [9.12, 6.61, 7.04], [2.61, 3.49, 1.83], [2.55, 8.52, 4.47], [4.05, 10.06, 3.54], [0.83, 0.2, 4.97], [0.49, 9.0, 0.44], [6.16, 5.5, 4.32], [4.9, 9.23, 8.18], [10.19, 4.26, 7.81], [6.81, 10.41, 6.83], [5.19, 1.24, 1.99], [0.52, 2.72, 3.65], [9.77, 8.27, 3.11], [10.32, 6.3, 1.29], [1.31, 3.37, 10.1], [6.27, 7.16, 0.41], [2.64, 4.67, 8.0], [2.09, 2.86, 6.28], [4.98, 8.64, 5.63], [3.47, 1.98, 3.89], [4.5, 3.64, 5.76], [2.64, 7.29, 8.36], [6.28, 6.83, 6.47], [7.32, 2.09, 0.86], [0.33, 1.09, 0.17], [7.7, 5.49, 1.6], [4.6, 3.15, 0.06], [8.14, 8.48, 5.95], [7.31, 9.76, 1.76], [3.45, 5.54, 0.25], [9.85, 3.67, 1.34], [9.03, 2.67, 9.42], [4.95, 4.66, 2.17], [0.7, 1.24, 7.87], [7.54, 8.43, 8.38], [1.37, 6.59, 3.32], [2.47, 9.6, 6.82], [4.33, 0.83, 6.02], [6.06, 2.14, 4.54], [2.46, 0.72, 1.75], [0.78, 6.04, 9.53], [7.21, 7.56, 3.6], [8.06, 10.44, 4.18], [8.32, 5.44, 9.61], [7.81, 3.37, 3.41], [9.28, 1.25, 2.1], [9.38, 5.71, 3.7], [6.59, 2.44, 7.92]], "Si": [[8.94, 8.23, 7.49], [10.38, 6.8, 2.84], [3.85, 4.19, 1.06], [3.43, 8.55, 3.1], [3.78, 0.94, 2.7], [4.52, 2.17, 5.12], [7.74, 6.4, 0.21]]}}, "density": {"method": "The volume that VASP's r²SCAN+rVV10 gave after the learned potential's quench.", "known_error": "It was 4% from the measured density (root mean square) in 45 oxide glasses and dense films.", "g_per_cm3": 5.36}, "thermal_conductivity": {"method": "Calculated by the harmonic theory of Allen and Feldman, in r²SCAN+rVV10 without spin, by our plane-wave PAW DFT code. That relaxed the cell's atoms again at its volume, to 0.003 eV/Å, and found its force constants by perturbation theory, at 500 eV and Γ. They were interpolated to 4×4×4 wavevectors, with the long-ranged forces of the Born charges. A mode's diffusivity sums its couplings to the others by the heat flux, and we gave that sum's delta function a Gaussian's standard deviation of 1.4 meV, which is four spacings of the lower half of the modes. The modes have Bose–Einstein statistics, and the structure is frozen at every temperature. Anharmonicity, the long free paths of sound waves, any electrons' heat and a film's interfaces are left out.", "known_error": "It usually reads low, and it failed its check on films. For about 55 bulk oxide glasses at room temperature, it gave a median 0.8 of the measured value, and 0.65 to 1.1 for eight in ten. About a quarter of those were measured as diffusivities, which we multiplied by our own heat capacities. For 19 oxide and nitride films the median was 0.8 too, but that range was 0.5 to 1.6, and it predicted the changes between one laboratory's films no better than assuming none. In–Zn and In–Ga–Zn oxides read 0.45 to 0.75, and no oxide of Hf or Zr could be checked. Other temperatures are nearly unchecked, and the cold values can be much lower still, as Si₃N₄'s was at 100 K.", "at_300_k_w_per_m_k": 0.821, "along_x_y_and_z_at_300_k_w_per_m_k": [0.783, 0.88, 0.798], "by_temperature_w_per_m_k": {"100 K": 0.352, "150 K": 0.516, "200 K": 0.647, "250 K": 0.746, "300 K": 0.821, "400 K": 0.919, "500 K": 0.978, "600 K": 1.01}}, "dielectric_response": {"method": "Perturbation theory in r²SCAN+rVV10 by our DFT code, on a shifted 2×2×2 mesh, with the ions' part from the harmonic modes at Γ. One soft mode can dominate that part in a cell.", "known_error": "These weren't themselves checked against measurements. In 356 oxide cells both constants were a median 2% above those of a method in VASP, whose static constant erred by about 25% against measured oxides. That one was 1.6 to 1.8 times too high for five of nine films with much La or Zr, and only 0.4 to 0.6 of the four highest measured constants, those of Nb₂O₅, SrTa₂O₆, LaLuO₃ and a bismuth borate.", "electronic_dielectric_constant": 3.21, "static_dielectric_constant": 11.9, "mean_born_charges_e": {"Al": 2.86, "Hf": 4.71, "O": -2.02, "Si": 3.31}}, "run_times": ["r²SCAN+rVV10 relaxation, perturbation theory with a field and Allen–Feldman sums in our DFT code (97 atoms): 440 s on 16 vCPUs (AMD EPYC)."]}